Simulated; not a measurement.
{"formula": "EuHgGeSe4", "space_group": "Ama2", "property": "relaxed structure and formation energy", "method": {"name": "r²SCAN+rVV10", "program": "dft", "known_error": "On compounds with a large volume per atom in our tests, it missed measured formation enthalpies by 0.06 eV per atom and volumes by 1.7% on average. Its competing phases and elements may have used any of our builds. Put on one zero, their energies agreed within 0.13 meV per atom in nine of ten, but about one magnetic run in fifty ended in another state."}, "notes": ["A learned potential took the relaxation's first steps, and DFT finished it. No distortion of lower symmetry was looked for, except any that an order of spins or orbitals brings, so the crystal may be unstable against one.", "The values with spin–orbit coupling rest on a further run, with no atom moved and the spins started along c. All the others leave it out.", "The hull is built from a list of measured and predicted phases of these elements, in the same method. Most of those were relaxed by a learned potential and then loosely by DFT, which in a few left the potential's cell as it was.", "A label such as Se1 counts that element's sites, in the structure's order.", "Our list of phases has no other structure of this formula, so none was compared.", "r²SCAN can make the volume of a compound of divalent Eu 5% too small.", "Its gap is called direct or indirect in the zone of the magnetic cell, which is twice as large as the crystal's primitive cell and folds its bands. r²SCAN puts europium's filled 4f states too high, so the real gap may be much wider than r²SCAN's.", "Its band edges weren't searched for again with spin–orbit coupling, so its gap with that may be too wide. Its two gaps alone don't show whether spin–orbit coupling has inverted the bands.", "With spin–orbit coupling a gap in r²SCAN+rVV10 is usually too narrow, unless the bands are inverted, so it needn't be nearer the real one than the gap without.", "r²SCAN+rVV10 can choose the wrong magnetic order, or give one to a crystal that really has none."], "structure": {"cell": {"a": 10.648, "b": 10.546, "c": 6.698}, "sites": [["Eu", "4a", 0, 0, 0], ["Hg", "4b", 0.25, 0.1722, 0.4454], ["Ge", "4b", 0.25, 0.2838, 0.985], ["Se", "4b", 0.25, 0.0869, 0.8052], ["Se", "4b", 0.25, 0.4382, 0.7346], ["Se", "8c", 0.0712, 0.2724, 0.1973]], "relaxed_in": "r²SCAN+rVV10", "before_relaxation": {"source": "a calculated one from the Open Quantum Materials Database", "space_group": "Ama2", "cell": {"a": 10.8, "b": 10.718, "c": 6.736}, "sites": [["Eu", "4a", 0, 0, 0], ["Hg", "4b", 0.25, 0.1667, 0.4419], ["Ge", "4b", 0.25, 0.2825, 0.9852], ["Se", "4b", 0.25, 0.0853, 0.8079], ["Se", "4b", 0.25, 0.4356, 0.7305], ["Se", "8c", 0.0719, 0.2708, 0.1983]]}}, "values": {"formation_energy_eV_per_atom": -0.893, "energy_above_hull_meV_per_atom": 0, "cohesive_energy_eV_per_atom": 3.47, "band_gap_eV": 0.18, "gap_is_direct": true, "least_direct_gap_eV": 0.18, "density_g_per_cm3": 6.54, "volume_Å3_per_atom": 26.86, "magnetic_order": "antiferromagnetic", "kind_of_order_is_decided_in_this_method": true, "net_moment_μB_per_formula_unit": 0.0, "formation_energy_with_spin_orbit_eV_per_atom": -0.894, "band_gap_with_spin_orbit_eV": 0.05, "dimensions_of_bonding": 3, "is_polar": true, "nearest_neighbours_Å": {"Ge–Se": 2.34, "Hg–Se": 2.57, "Eu–Se": 3.1}, "neighbours": {"Eu": "8 Se at 3.10 to 3.25 Å", "Hg": "5 Se (4 at 2.57 to 2.84 and 1 at 3.41 Å) and 1 Ge at 3.30 Å [2 more Se at 3.86 Å]", "Ge": "4 Se (1 at 2.34, 2 at 2.38 and 1 at 2.40 Å) [GeSe₄ tetrahedron, angles 104 to 118°]", "Se1": "1 Ge at 2.40 Å, 1 Hg at 2.57 Å (Ge–Se–Hg 100°) and 2 Eu at 3.10 Å", "Se2": "1 Ge at 2.34 Å, 2 Hg at 2.84 and 3.41 Å and 2 Eu at 3.16 Å", "Se3": "1 Ge at 2.38 Å, 1 Hg at 2.74 Å (Ge–Se–Hg 80°) and 2 Eu at 3.23 and 3.25 Å"}, "lowest_mixture_of_other_formulas": [{"formula": "Hg2GeSe4", "space_group": "I-4", "share_of_atoms": 0.5, "formation_energy_eV_per_atom": -0.287, "structure_is_from": "the Materials Project"}, {"formula": "Eu2Ge2Se5", "space_group": "P2_1/c", "share_of_atoms": 0.257, "formation_energy_eV_per_atom": -1.22, "structure_is_from": "the Materials Project"}, {"formula": "Eu3Se4", "space_group": "I-43d", "share_of_atoms": 0.2, "formation_energy_eV_per_atom": -2.085, "structure_is_by_analogy": true}, {"formula": "GeSe2", "space_group": "I-42d", "share_of_atoms": 0.043, "formation_energy_eV_per_atom": -0.301, "structure_is_from": "the Materials Project"}], "energy_above_that_mixture_meV_per_atom": -6}, "measured": ["Measured: band gap 1.97 eV (orthorhombic).", "Measured: band gap 1.97 eV (UV-vis-NIR diffuse reflectance).", "Measured: density 6.606 g/cm³ (orthorhombic, calculated from X-ray cell)."], "notes_on_the_results": {"notes": ["Through its 8 Se, Eu shares edges with 2 Eu, 4 Hg and 2 Ge, and corners with 4 Eu, 2 Hg and 4 Ge. Through its 5 Se, Hg shares edges with 4 Eu and 2 Ge, and corners with 2 Eu, 2 Hg (Hg–Se–Hg 175°) and 1 Ge. Through its 4 Se, Ge shares edges with 2 Eu and 2 Hg, and corners with 4 Eu and 1 Hg.", "The formation energy is relative to distorted bcc Eu (antiferromagnetic in r²SCAN+rVV10), solid Hg, diamond Ge and trigonal Se.", "The relaxed crystal is itself among the listed phases, one from our own calculations."]}, "run_times": {"relaxation_and_ground_state": ["r²SCAN+rVV10 single point (14 atoms, 32 k-points, spin-polarised): 37 s on 4 vCPUs (AMD EPYC).", "r²SCAN+rVV10 single point, 13 runs (spin-polarised): from 19 s (14 atoms, 128 k-points, light settings) to 2.1 min (28 atoms, 128 k-points) on 16 vCPUs, summing to 11 min.", "r²SCAN+rVV10 relaxation (14 atoms, 108 k-points, spin-polarised, 5 steps): 2.0 min on 16 vCPUs (Intel Xeon).", "r²SCAN+rVV10 single point with band energies, 3 runs (28 atoms, spin-polarised): from 34 s (16 k-points, bands at 11 k-points) to 3.5 min (128 k-points, bands at 73 k-points) on 16 vCPUs (AMD EPYC), summing to 7.2 min.", "r²SCAN+rVV10+SOC single point with band energies (28 atoms, 16 k-points, bands at 11 k-points): 21 min on 16 vCPUs (AMD EPYC).", "Together these used 11 vCPU-hours."]}}